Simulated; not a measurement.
{"molecule": "Fe(CO)3(PH3)", "what": "The cross section and rate for the ionisation of tricarbonyl(phosphine)iron by electrons, with its polarisability, in the gas", "formula": "C3H3FeO3P", "ligands": {"CO": "carbonyl", "PH3": "phosphine"}, "about": "Each species is calculated as one molecule in vacuum, in its lowest form found. Molecules are chosen to fill series, and some have never been made.", "series": ["The ions of M(CO)3(PH3), in the gas", "The ions of Fe(CO)3L (L neutral), in the gas"], "method": {"structure": "The lowest form found of the neutral, a triplet, from starts that the learned potential OrbMol-v2 proposed. It was relaxed in ωB97X-D3(BJ), in PySCF.", "cross_section": "The binary-encounter-Bethe (BEB) model of Kim and Rudd (Phys. Rev. A 50, 3954), a formula with no fitted constant, on the binding and kinetic energies of Hartree–Fock orbitals from PySCF 2.15.1. Those are in def2-TZVP. The level with the largest share (69%) of the orbital that ωB97X-D3(BJ)'s ion lacks is moved to ωB97M-V's vertical ionisation energy, as is any that lies above that, and the others keep Hartree–Fock's energies, which are often too deep. The rates depend strongly on those levels, so they're rougher than the peak. It's the total over all the ions that a collision gives, but leaves out excitation followed by autoionisation. Orbitals of like energies are listed together. Atoms beyond Ne have that basis uncontracted, and SBKJC core potentials, after Huo and Kim (Chem. Phys. Lett. 319, 576). Ionisation from those cores is left out.", "on_G₀W₀'s_levels": "The same sum, on ωB97X-D3(BJ)'s orbitals in that basis, with their binding energies from PySCF's G₀W₀ (density-fitted, by analytic continuation), and with no level moved. Each estimates a band of the photoelectron spectrum, without spin–orbit coupling, though beyond about 20 eV a real band often breaks up into satellites. Levels that DFT puts deeper than 40 eV only keep DFT's energies, and are marked so. A level's make-up is Löwdin's, in the free atoms' orbitals. Each spin has levels of its own, which only roughly stand for the ion's multiplets.", "dipole_and_polarisability": "ωB97M-V without its VV10 term, in PySCF, with all electrons in x2c-TZVPPall and diffuse functions. The polarisability is the electronic part alone, from the dipole in small static fields."}, "checks_against_measurements": ["On 1 measured peak cross section of a transition metal's compound, BEB on Hartree–Fock's levels is off by 0.30 Å² (2.0%), but that is too few to judge. BEB on G₀W₀'s levels is off by 9.7%.", "The rates, and the cross sections away from the peak, aren't checked.", "On 23 measured first photoelectron bands of transition metals' compounds (mostly closed shells), G₀W₀ is off by a mean of 0.25 eV (2.6%) and at most 0.7 eV, which passes the limit of 5% that was set beforehand. Their deeper levels aren't checked.", "On 16 measured polarisabilities (of hydrides, halides, three metallocenes and OsO4), ωB97M-V is off by a mean of 0.31 Å³ (3.6%), which passes the limit of 6% that was set beforehand, as do its trends. It had no case like this one, so this counts as unchecked."], "doubts": ["Some of these results are doubtful; see the notes after them."], "vertical_ionisation_energy_eV": {"ωB97M-V": 7.17, "PBE0-D3(BJ)": 7.35, "r²SCAN-D4": 7.78, "B2GP-PLYP-D3(BJ)": 7.32, "CCSD(T)": 7.45}, "Hartree–Fock_orbitals_[binding_eV,kinetic_eV,electrons]": [[6.6, 47.6, 1, "moved to the ionisation energy"], [6.8, 65.7, 1, "moved to the ionisation energy"], [10.0, 138.2, 1], [12.2, 62.4, 1], [12.2, 93.0, 1], [12.5, 106.5, 1], [13.4, 20.8, 1], [14.9, 137.0, 1], [15.2, 77.2, 1], [15.6, 52.2, 2], [15.9, 46.1, 1], [16.0, 23.3, 1], [16.1, 26.7, 2], [16.1, 52.7, 3], [16.3, 43.9, 1], [16.4, 51.3, 1], [16.8, 52.7, 1], [16.9, 94.5, 1], [17.4, 54.1, 4], [17.5, 139.3, 1], [17.6, 114.2, 1], [18.1, 82.9, 1], [18.4, 51.3, 1], [18.5, 124.1, 1], [19.0, 120.4, 1], [20.8, 76.0, 2], [21.2, 68.8, 2], [21.5, 67.9, 1], [22.1, 59.8, 1], [25.2, 10.7, 2], [39.9, 77.4, 5], [40.7, 78.2, 1], [68.5, 102.1, 3], [79.8, 105.4, 3], [109.8, 55.8, 1], [119.3, 56.8, 1], [308.3, 436.1, 6], [561.0, 794.4, 6]], "BEB_cross_section_Å²": {"8 eV": 0.161, "10 eV": 0.561, "12 eV": 0.956, "15 eV": 1.68, "20 eV": 3.94, "30 eV": 8.49, "50 eV": 12.9, "70 eV": 14.3, "100 eV": 14.6, "200 eV": 12.6, "500 eV": 7.95, "1000 eV": 4.98}, "its_peak": {"eV": 92, "Å²": 14.7}, "BEB_rate_coefficient_for_Maxwellian_electrons_m³_per_s": {"kT = 2 eV": {"value": 6.1e-16, "with_the_methods'_highest_and_lowest_ionisation_energies": [4.2e-16, 6.1e-16]}, "kT = 3 eV": {"value": 3.2e-15, "with_the_methods'_highest_and_lowest_ionisation_energies": [2.6e-15, 3.2e-15]}, "kT = 5 eV": {"value": 1.7e-14, "with_the_methods'_highest_and_lowest_ionisation_energies": [1.5e-14, 1.7e-14]}, "kT = 10 eV": {"value": 8.7e-14, "with_the_methods'_highest_and_lowest_ionisation_energies": [8.2e-14, 8.7e-14]}}, "on_G₀W₀'s_levels": {"G₀W₀_levels_[binding_eV,kinetic_eV,electrons,make-up]": [[7.1, 110.7, 1, "56% Fe 3d"], [7.4, 140.2, 2, "78% Fe 3d"], [7.8, 129.7, 2, "56% Fe 3d"], [8.1, 123.8, 1, "59% Fe 3d"], [8.6, 156.5, 2, "84% Fe 3d"], [11.9, 31.6, 1, "65% P 3p"], [12.2, 45.6, 1, "57% P 3p, 21% Fe 3d"], [14.0, 58.9, 2, "35% C 2s, 25% C 2p"], [14.3, 70.4, 2, "26% Fe 3d"], [14.8, 18.1, 2, "48% H 1s, 46% P 3p"], [14.8, 27.8, 2, "39% H 1s, 36% P 3p"], [15.2, 54.1, 8, "65% O 2p, 29% C 2p"], [15.5, 53.6, 4, "62% O 2p, 32% C 2p"], [15.8, 51.2, 2, "42% O 2p, 26% C 2p"], [18.3, 71.7, 4, "55% O 2p, 20% O 2s"], [18.7, 59.7, 2, "35% O 2p, 28% C 2s"], [22.1, 10.5, 2, "58% P 3s, 37% H 1s"], [34.2, 78.7, 6, "57% O 2s"], [61.3, 102.8, 3, "99% Fe 3p", "DFT's"], [63.9, 103.9, 3, "99% Fe 3p", "DFT's"], [96.7, 55.8, 1, "96% Fe 3s", "DFT's"], [99.1, 56.2, 1, "96% Fe 3s", "DFT's"], [282.4, 435.4, 6, "99% C 1s", "DFT's"], [524.7, 793.7, 6, "100% O 1s", "DFT's"]], "BEB_cross_section_Å²": {"8 eV": 0.116, "10 eV": 0.726, "12 eV": 1.35, "15 eV": 2.44, "20 eV": 5.95, "30 eV": 11.5, "50 eV": 16.5, "70 eV": 18.1, "100 eV": 18.3, "200 eV": 15.6, "500 eV": 9.82, "1000 eV": 6.14}, "its_peak": {"eV": 88, "Å²": 18.4}, "BEB_rate_coefficient_for_Maxwellian_electrons_m³_per_s": {"kT = 2 eV": 8e-16, "kT = 3 eV": 4.5e-15, "kT = 5 eV": 2.4e-14, "kT = 10 eV": 1.2e-13}, "agreement": "Its first level, at 7.12 eV, is 1% below ωB97M-V's vertical ionisation energy. Its peak is 25% above that on Hartree–Fock's levels, and its rate at kT = 3 eV is 40% above theirs."}, "in_ωB97M-V": {"dipole_moment_D": 4.54, "mean_polarisability_Å³": 16.4}, "atoms_in_ωB97X-D3(BJ)_Å": "Fe 0.000 0.000 0.000; C -0.507 -1.765 -0.081; O -0.862 -2.848 -0.132; C -1.047 0.518 1.419; O -1.729 0.822 2.282; C -1.052 0.644 -1.363; O -1.737 1.023 -2.193; P 2.244 0.501 -0.006; H 3.040 0.107 -1.098; H 2.659 1.845 0.052; H 3.073 0.006 1.018", "notes_on_the_results": {"doubts": ["The methods disagree on the spin of Fe(CO)3(PH3): the singlet is lower in B2GP-PLYP-D3(BJ), by up to 1.57 eV. The relaxed Fe(CO)3(PH3) is taken as the triplet in every method.", "In the reference determinant of CCSD(T), Fe(CO)3(PH3) is a mixture of spins (⟨S²⟩ is 2.31, against 2.00 for a pure triplet), which makes CCSD(T) and B2GP-PLYP-D3(BJ) less sure."]}, "run_times": ["ωB97X-D3(BJ) relaxations of a neutral species, with its vibrations, and its single points in four functionals and with spin–orbit coupling, and its ions at that structure, its Hartree–Fock orbitals and its dipole in small fields, in PySCF (11 atoms): 2,357 s on 8 vCPUs (AMD EPYC).", "ωB97X-D3(BJ) single points of a neutral and its cation, with the neutral's Hartree–Fock orbitals and G0W0 levels, in PySCF (11 atoms): 247 s on 8 vCPUs (AMD EPYC)."]}